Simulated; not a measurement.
{"formula": "BaHfS3", "space_group": "R-3c", "property": "Bader charges", "method": {"name": "r²SCAN, with Bader's analysis of the density", "program": "our DFT code", "known_error": "In our tests on over 100 crystals, our DFT code's and VASP's mean charges of an element differed by 0.01 e in the median, and by about 0.3 e at most, in perchlorates, where our DFT code's match a calculation with all the electrons."}, "notes": ["A Bader charge is not an oxidation state: in a salt it's usually smaller, and in an alloy it also counts how the atoms share the space.", "Our own script averages the atoms' charges, and gives any maximum of the density on a bond between two like atoms of a non-metal or metalloid to those atoms.", "The values leave out spin–orbit coupling.", "The remaining notes are on the crystal's structure and ground state.", "The gap in r²SCAN is typically 20 to 30% too narrow, by our tests.", "With spin–orbit coupling a gap in r²SCAN is usually too narrow, so it needn't be nearer the real one than the gap without."], "caution": "The crystal's structure or ground state is in some doubt; see the notes after the results.", "values": {"mean_charges_e": {"Ba": 1.55, "Hf": 2.27, "S": -1.27}, "mean_basin_volumes_Å3": {"Ba": 26.7, "Hf": 12.1, "S": 28.2}}, "structure": {"cell": {"a": 7.092, "c": 17.005}, "sites": [["Ba", "6a", 0, 0, 0.25], ["Hf", "6b", 0, 0, 0], ["S", "18e", 0.4467, 0, 0.25]], "relaxed_in": "r²SCAN", "starting_structure": "a calculated one from the Alexandria database"}, "ground_state": {"method": "r²SCAN", "program": "our DFT code", "energy_above_hull_meV_per_atom": 7, "magnetic_order": "none"}, "notes_on_the_results": {"notes": ["The remaining notes are on the crystal's structure and ground state.", "The crystal lies 7 meV per atom above another structure of this formula, one from the Materials Project in space group Pnma."]}, "run_times": {"this_property": ["Our DFT code, r²SCAN single point with Bader charges (10 atoms, 196 k-points): 16 s on 4 vCPUs (AMD EPYC)."]}}